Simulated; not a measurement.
{"formula": "Cu2In2Te3S", "space_group": "C2", "property": "point defect", "of": {"defect": "S vacancy"}, "method": {"name": "r²SCAN+rVV10 supercell at one k-point, searched from several starting structures in PBEsol, corrected for its size, and set against HSE06's band edges", "program": "VASP 6.6.1, with our DFT code for the band edges and the permittivity, and pydefect 0.10.1 for the correction", "known_error": "Seven anion vacancies' levels were 0.6 eV from measured ones on average; formation energies were 0.5 eV off for Schottky and Frenkel pairs, nearly all in halides, and a like calculation of neutral oxygen vacancies was 0.8 eV off."}, "notes": ["The remaining notes are on the crystal's structure and ground state.", "r²SCAN+rVV10 puts Cu's and Ag's filled d levels too high, so such a compound's gap is typically 0.6 to 1.1 eV too narrow, and can close.", "With spin–orbit coupling a gap in r²SCAN+rVV10 is usually too narrow, so it needn't be nearer the real one than the gap without."], "caution": "Some of these results are doubtful; see the notes after them.", "structure": {"cell": {"a": 13.473, "b": 6.014, "c": 6.04, "beta": 116.6}, "sites": [["Cu", "4c", 0.1131, 0, 0.8351], ["In", "4c", 0.1203, 0.4564, 0.3844], ["Te", "2a", 0, 0.759, 0], ["Te", "4c", 0.2492, 0.7257, 0.7884], ["S", "2b", 0, 0.2036, 0.5]], "relaxed_in": "r²SCAN+rVV10", "starting_structure": "a calculated one from the Open Quantum Materials Database"}, "values": {"host_band_gap_eV": 0.99, "stable_charges": [0, -1], "transition_levels": [{"charges": "0/-1", "above_valence_band_eV": 0.99, "below_conduction_band_eV": 0.01}], "formation_energy_with_fermi_level_at_valence_band_top_eV": {"0": 1.32, "-1": 2.31, "-2": 3.37}, "formation_energy_with_fermi_level_in_mid_gap_eV": 1.32, "growth_for_these_energies": {"favours_the_defect": "most", "chemical_potentials_from_elements_at_0_K_eV": {"S": -1.05}, "in_equilibrium_with": ["the phases into which the crystal would decompose, in its place", "elemental Cu", "solid CuInS₂ from the Materials Project", "solid CuInTe₂ from the Materials Project", "solid InTe (structure by analogy)"]}, "opposite_growth": {"chemical_potentials_from_elements_at_0_K_eV": {"S": -0.6}, "in_equilibrium_with": ["the phases into which the crystal would decompose, in its place", "elemental Te", "solid CuInS₂ from the Materials Project", "solid CuInTe₂ from the Materials Project"], "adds_to_formation_energy_eV": 0.45}, "unpaired_electrons": {"0": 0, "-1": 1}}, "ground_state": {"method": "r²SCAN+rVV10", "program": "our DFT code", "energy_above_hull_meV_per_atom": 20, "magnetic_order": "none"}, "notes_on_the_results": {"notes": ["Charges from +2 to −2 were calculated, in a supercell of 48 atoms whose images lie 11.3 Å apart. There, at one mean-value k-point, away from Γ, VASP relaxed 13 defect structures with PBEsol, and then, with r²SCAN+rVV10, the best at each charge that the defect held. A relaxation stops, often at its first step in the second functional, once it is predicted to gain under 4 meV more in the first or 8 meV in the second, and that gain is counted. One that runs out of steps may have up to 50 meV left. The size correction (after Kumagai and Oba) uses a static permittivity of 12.5 to 13.7 by axis, from our DFT code's perturbation theory with r²SCAN. That functional gives this crystal a direct gap of only 0.45 eV, so the permittivity is a rough one, from a coarse k-mesh that avoids the points of high symmetry.", "Aligned by the mean electrostatic potential, HSE06's valence-band top lies 0.42 eV below r²SCAN+rVV10's, and its conduction-band bottom 0.15 eV above r²SCAN+rVV10's, whose gap is 0.43 eV with the supercell's settings. These values leave out spin–orbit coupling, which narrows the ground state's gap by 0.12 eV. Unless it is said below, a deep level stays put while those edges move, so its depth changes by that edge's shift.", "At a charge of 0, its 2 nearest Cu (at first 2.27 Å away) move by up to 0.6 Å outwards and 0.4 Å inwards, and its 2 nearest In (at first 2.54 Å away) move about 0.65 Å inwards. At a charge of −1, with one unpaired electron and 52% of the atoms' spin on two In, two Te and one Cu, its 2 nearest Cu (at first 2.27 Å away) move by up to 0.6 Å outwards and 0.4 Å inwards, and its 2 nearest In (at first 2.54 Å away) move about 0.65 Å inwards.", "At a charge of −2 it or the atoms near it can rearrange, but the best such structure that was found misses being stable by 0.07 eV where it comes nearest: one In atom nearby moves 1.5 Å towards the site, and then has 1 Cu at 2.65 Å, 2 Te at 3.04 to 3.20 Å and 1 In at 3.22 Å, while one other In atom moves 1.0 Å towards the site.", "These energies put the crystal 20 meV per atom above its competing phases of other formulas, which is within the functional's error, so it is taken as level with them, which narrows the chemical potentials' range or fixes them.", "The level (0/−1) lies inside r²SCAN's own conduction band, and would leave the gap if it moved with that edge to HSE06's. The level (0/−1) lies so near the conduction-band bottom that the charge −1 may not be stable. Only the nearest neighbours are listed, so longer bonds may be left out."]}, "run_times": {"this_property": ["Our DFT code, r²SCAN single point, 2 runs (8 atoms): 14 s (50 k-points) and 20 s (200 k-points) on 4 vCPUs.", "Our DFT code, r²SCAN single point with band energies, 3 runs (8 atoms): from 10 s (5×5×5 k-mesh, bands at 4 k-points) to 40 s (96 k-points, bands at 194 k-points) on 4 vCPUs, summing to 67 s.", "Our DFT code, HSE06 single point with band energies (8 atoms, 75 k-points, bands at 1 k-point): 2.0 min on 16 vCPUs (Intel Xeon).", "Our DFT code, HSE06 single point (8 atoms, 75 k-points): 62 s on 16 vCPUs (AMD EPYC).", "Our DFT code, r²SCAN DFPT permittivity and Born charges with their ground state (8 atoms, 48 k-points): 6.6 min on 4 vCPUs (AMD EPYC 9R45).", "Our DFT code, r²SCAN DFPT Γ-point phonons with their ground state (8 atoms, 48 k-points): 29 min on 4 vCPUs (AMD EPYC 9R45).", "pydefect, finite-size charge corrections, 11 runs: 1 to 3 s each on 4 vCPUs (AMD EPYC), summing to 23 s.", "Its runs, timed or not, include those on the perfect crystal, and any on an element, but not those behind its hull of competing phases."]}}